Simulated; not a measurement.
{"formula": "ZnIn2TeSe3", "space_group": "P1", "property": "point defect", "of": {"defect": "Sn on In's site", "site": ["In", "1a", 0.2588, 0.7745, 0.5139]}, "method": {"name": "HSE06 supercell at one k-point, with the atoms held where r²SCAN+rVV10 left them after a search in PBEsol, and corrected for its size", "program": "VASP 6.6.1, with our DFT code for the band gap and the permittivities, and pydefect 0.10.1 for the correction"}, "notes": ["Charges from +1 to −1 were calculated, in a supercell of 49 atoms whose images lie 11.0 Å apart. There, at one mean-value k-point, away from Γ, VASP relaxed twelve defect structures with PBEsol, and then, with r²SCAN+rVV10, the best at each charge that the defect held. A relaxation stops, often at its first step in the second functional, once it is predicted to gain under 4 meV more in the first or 8 meV in the second, and that gain is counted. One that runs out of steps may have up to 50 meV left. The size correction (after Kumagai and Oba) uses a static permittivity of 10.3 to 11.1 by axis. Of two sites it is on the one that is lowest at a charge of +1, by 0.03 eV in PBEsol. Its other charges were started only there, and on another site its levels may differ.", "Only the nearest neighbours are listed, so longer bonds may be left out.", "The remaining notes are on the crystal's structure and ground state.", "The gap in r²SCAN+rVV10 is typically 20 to 30% too narrow, by our tests."], "caution": "Some of these results are doubtful; see the notes after them.", "structure": {"cell": {"a": 5.817, "b": 5.836, "c": 7.105, "alpha": 113.3, "beta": 113.18, "gamma": 90.82}, "sites": [["Zn", "1a", 0, 0, 0], ["In", "1a", 0.2588, 0.7745, 0.5139], ["In", "1a", 0.4881, 0.5154, 0.0026], ["Te", "1a", 0.8619, 0.3536, 0.2822], ["Se", "1a", 0.0892, 0.1414, 0.7466], ["Se", "1a", 0.385, 0.9214, 0.26], ["Se", "1a", 0.6464, 0.6243, 0.7455]], "relaxed_in": "r²SCAN+rVV10", "starting_structure": "a calculated one from the Open Quantum Materials Database"}, "values": {"host_band_gap_eV": 1.66, "stable_charges": null, "transition_levels": [{"charges": "+1/0", "above_valence_band_eV": null, "below_conduction_band_eV": null}, {"charges": "0/-1", "above_valence_band_eV": null, "below_conduction_band_eV": null}]}, "ground_state": {"method": "r²SCAN+rVV10", "program": "our DFT code", "energy_above_hull_meV_per_atom": 9, "magnetic_order": "none"}, "notes_on_the_results": {"notes": ["VASP then ran HSE06 on four of the defect's structures and on the perfect cell, with the atoms held. Those are the states that were stable in r²SCAN or might become so, and the hybrid hasn't tested any other charge. The valence-band top is the perfect cell's highest level, moved by r²SCAN's step from its k-point to the true top, and the gap of 1.7 eV is HSE06's by our DFT code. These values leave out spin–orbit coupling, which narrows the ground state's gap by 0.10 eV.", "As the Fermi level rises through the gap, the defect's charge seems to go from +1 to 0, then −1. (+1/0) isn't settled: at a charge of 0, the study in r²SCAN, with self-interaction taken out, traps its electron, and the hybrid binds it less than that study does, and by under 0.6 eV if at all, on a structure from that study. Whatever that state's energy, the charges +1 and −1 cross 1.41 eV above the valence-band top and 0.24 eV below the conduction-band bottom, so the donor level is at least that deep. (0/−1) isn't settled: at a charge of 0, the study in r²SCAN, with self-interaction taken out, traps its electron, and the hybrid binds it less than that study does, and by under 0.6 eV if at all, on a structure from that study. The charge of −1 may not be stable at all, since the state at a charge of 0 may lie lower.", "Counting from the valence-band top, the study from r²SCAN+rVV10's energies, in the same gap, has (+1/0) at 1.14 eV; (0/−1) unsettled at 1.41 eV. That study's energy at a charge of 0 isn't plain r²SCAN's, whose self-interaction tends to spread a carrier. The trapped electron's energy is taken from its orbital, as calculated in the same structure without that carrier. Not all of that study's levels are settled.", "At a charge of +1, it has 3 Se at 2.57 Å and 1 Te at 2.76 Å, where In had 3 Se at 2.61 Å and 1 Te at 2.78 Å. At a charge of −1, it has 3 Se at 2.79 to 2.95 Å and 1 Te at 3.00 Å, where In had 3 Se at 2.61 Å and 1 Te at 2.78 Å, and lies 0.6 Å off the site.", "With self-interaction taken out, the study in r²SCAN traps an electron 0.52 eV from the conduction-band bottom, at a charge of 0. Methods can differ by half an eV or more on such a carrier, even on one structure.", "These further numbers aren't settled. A state at a charge of 0 isn't counted, since a carrier is bound less than in r²SCAN with its self-interaction taken out. If it is counted, then by HSE06's own states, at +1, 0 and −1, (+1/0) lies 0.25 eV below the conduction-band bottom, and (0/−1) lies 0.24 eV below the conduction-band bottom."], "on_the_method": {"known_error": "Twenty donors' levels were 0.13 eV from measured ones on average, but the eight deeper than 0.1 eV were 0.3 off and the worst 1.2."}}, "run_times": {"this_property": ["Our DFT code, r²SCAN single point (7 atoms, 4×4×4 k-mesh): 17 s on 4 vCPUs (AMD EPYC).", "Our DFT code, r²SCAN single point (7 atoms, 240 k-points): 18 s on 16 vCPUs (AMD EPYC).", "Our DFT code, r²SCAN single point with band energies (7 atoms, 4×4×4 k-mesh, bands at 196 k-points): 18 s on 16 vCPUs (AMD EPYC).", "Our DFT code, r²SCAN single point with band energies (7 atoms, 4×4×4 k-mesh, bands at 7 k-points): 17 s on 4 vCPUs (AMD EPYC).", "Our DFT code, HSE06 single point with band energies (7 atoms, 100 k-points, bands at 2 k-points): 4.0 min on 16 vCPUs (AMD EPYC).", "Our DFT code, r²SCAN single point with band energies (7 atoms, 100 k-points, bands at 4 k-points): 18 s on 4 vCPUs (AMD EPYC).", "Our DFT code, r²SCAN DFPT Γ-point phonons, permittivity and Born charges with their ground state (7 atoms, 150 k-points, 648-point k-mesh for the density and further k-points of its own for the field's response): 4.7 min on 16 vCPUs (AMD EPYC).", "pydefect, finite-size charge corrections, 19 runs: 2 to 3 s each on 4 vCPUs, summing to 48 s.", "Its runs, timed or not, include those on the perfect crystal, and the semilocal search for the defect's structures."]}}